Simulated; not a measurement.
{"formula": "LaSbS2Br2", "space_group": "P2_1/c", "property": "an insulator's band gap by Slater's half-occupation idea, a semilocal stand-in for GW", "method": {"name": "the DFT-1/2 method, starting from the crystal as relaxed in r²SCAN+rVV10", "program": "VASP 6.6.1; Quantum ESPRESSO 7.5 for the free atoms' tabulated potentials", "run_in": "PBEsol-1/2", "in_general": "Ferreira, Marques and Teles's method (2008) adds to PBEsol the change in an atom's potential on losing half an electron, cut off to give the widest gap. It is self-consistent, without spin–orbit coupling. Against Tran and Blaha's measured gaps (2017), ours average 0.3 eV too wide for 32 semiconductors (at worst 1.0), and too narrow for five wide-gap oxides (0.5), seven wide-gap halides (1.0), and copper(I) oxide and halides (0.9). Quantum ESPRESSO's atomic code gives that change in the potential, and VASP the levels. Our own scripts trim the change, add it to the PAW data, choose the shells and radii, and find the band edges.", "caveats": ["Its base functional and its rule for d shells were kept here partly because the alternatives overshot measured gaps further, and this crystal may have been among those compared."]}, "caution": "Some of these results are doubtful; see the notes after them.", "structure": {"cell": {"a": 8.796, "b": 9.226, "c": 17.235, "beta": 104.43}, "sites": [["La", "4e", 0.1125, 0.1307, 0.2354], ["La", "4e", 0.3775, 0.6239, 0.256], ["Sb", "4e", 0.2277, 0.6584, 0.9462], ["Sb", "4e", 0.2328, 0.0464, 0.9569], ["S", "4e", 0.0287, 0.6498, 0.4492], ["S", "4e", 0.1613, 0.6699, 0.8017], ["S", "4e", 0.1644, 0.0703, 0.8121], ["S", "4e", 0.4262, 0.6481, 0.4483], ["Br", "4e", 0.0532, 0.617, 0.1261], ["Br", "4e", 0.3375, 0.5668, 0.6573], ["Br", "4e", 0.3419, 0.1801, 0.6647], ["Br", "4e", 0.4223, 0.1208, 0.3685]], "relaxed_in": "r²SCAN+rVV10", "starting_structure": "a measured one from the Crystallography Open Database"}, "values": {"band_gap_in_PBEsol-1/2_in_eV": 3.15, "excess_of_the_least_direct_gap_over_the_band_gap_in_PBEsol-1/2_in_eV": 0.02}, "notes_on_the_results": {"notes": ["Band gap in PBEsol-1/2, by VASP, on the structure that r²SCAN+rVV10 gave: 3.15 eV, indirect, from the zone-boundary point k = (0.5, 0, 0) to a point near k = (0.34, 0, −0.58). At their nearest, the two edges' k-points lie 0.17 Å⁻¹ apart. The least direct gap is 3.17 eV, at a point near k = (0.42, 0, −0.7). Here k is in the reciprocal axes of the conventional cell.", "In plain PBEsol, the valence top's projection on the atoms' orbitals is 71% S p and 11% Br p. Br 4p held at least a quarter of the top at a later stage, once another shell had been corrected. Half an electron was taken from each of S 3p and Br 4p.", "The radii were scanned on a coarser k-mesh, where plain PBEsol gives a gap of 2.07 eV. Each shell was scanned with the other kept shells corrected. With S 3p's potential cut off at 1.58, 1.85 and 2.16 Å, the gap is 3.01, 3.16 and 3.00 eV, against 2.15 without it, so 1.85 Å was taken. With Br 4p's potential cut off at 1.52, 1.78 and 2.09 Å, the gap is 3.14, 3.16 and 3.14 eV, against 2.40 without it, so 1.80 Å was taken, at the peak of a curve through those.", "With the correction, the projection is 68% S p and 15% Sb s at the valence top, and 49% Sb p and 25% La f at the conduction bottom. The tin and lead chalcogenides that we tested have such a top too, and their gaps came out too wide by about 0.6 eV or more, partly for want of spin–orbit coupling.", "Band gap in r²SCAN+rVV10 itself, by our DFT code in the ground state: 2.45 eV, indirect, from a point near k = (0.47, 0.21, 0.14) to a point near k = (0.27, 0, −0.56)."], "on_the_method": {"caveats": ["With the correction, the projection is 68% S p and 15% Sb s at the valence top, and 49% Sb p and 25% La f at the conduction bottom. The tin and lead chalcogenides that we tested have such a top too, and their gaps came out too wide by about 0.6 eV or more, partly for want of spin–orbit coupling."]}}, "run_times": {"this_calculation": ["VASP, PBEsol-1/2 ground state and band-edge search, with the coarser runs that choose the correction (48 atoms, 12 k-points): 13 h on 16 vCPUs (Intel Xeon)."]}}